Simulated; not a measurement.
{"material": "amorphous Ge₁₃Te₆₉Se₁₈", "family": "selector and phase-change alloys", "design": {"base": "Te", "second": "Ge", "second_percent": 13, "third": "Se", "third_percent": 18, "fourth": null, "fourth_percent": 0}, "nominal_atomic_percent": {"Ge": 13.0, "Se": 18.0, "Te": 69.0}, "method": "One cell of this glass, which learned potentials quenched from the melt and DFT then relaxed. One cell's values scatter about the glass's. The melts were cooled under a load, which was chosen to bring six trial glasses near their measured densities. So fast a quench leaves more disorder than a real glass has, and the composition may really crystallise or unmix. VASP then calculated the cells in r²SCAN+rVV10 at one k-point, without spin. A cell counts as relaxed if no force is over 0.15 eV/Å. A learned potential proposes how the ions follow a strain or a field, and directions in which it slides are pinned. That can leave one cell's modulus a fifth too high. The moduli are Voigt's averages, an upper bound. Neighbours are counted within 0.4 Å of the sum of their covalent radii but not across four-membered rings, and their means are over the atoms. The mean bond length averages each kind of bond's median. The formation energy is from the elements' crystals and molecules, whose runs had their own cutoff and k-meshes, with no correction. The electrons' responses are plain r²SCAN's. The spectrum is of independent electrons on a finer mesh, with the empty bands raised by HSE06's shift. Tauc's line is fitted where α is 100,000 to 400,000 per cm. The index is at 1550 nm, from that spectrum alone. The index leaves out the defects' absorption, below the Tauc gap or under 0.25 eV in r²SCAN. A nearly gapless cell's index can be a fifth from the others'.", "check_against_measurements": {"summary": "Against measurements on chalcogenide films and glasses, this method's mean error, and its root-mean-square error in a change, were: density 3% low and 4% (32 cases, and 1 with no value); Young's modulus 14% low and 20% (32 cases); index 7% high and 11% (18 cases); dielectric constant κ 4% high and 24% (8 cases, and 2 with no value); Tauc gap 22% low and 29% (27 cases). Over amorphous materials of all sorts, they were 1% high and 2% for 50 bond lengths, and 1% high and 13% for 53 coordination numbers. Between like materials the Tauc gap did no better than predicting no change. There were too few cases to judge dielectric constant κ. No formation energy or thermal conductivity was compared.", "properties": {"density": {"bar": "met", "least_change_taken_as_resolved": "10%"}, "Young's modulus": {"bar": "missed, with an error in a change of 20%, against a bar of 13% and 44% for predicting no change", "least_change_taken_as_resolved": "22%"}, "refractive index": {"bar": "missed, with an error in a change of 11%, against a bar of 3.5% and 22% for predicting no change", "least_change_taken_as_resolved": "13%"}, "mean bond length": {"bar": "missed, with an error in a change of 2.7% among films, against a bar of 2% and 22% for predicting no change", "least_change_taken_as_resolved": "4%"}, "mean coordination number": {"bar": "missed, with an error in a change of 13% (15% among films), against a bar of 10% and 69% for predicting no change", "least_change_taken_as_resolved": "17%"}}, "failed": {"Tauc gap, between like materials": "an error in a change of 29%, against a bar of 9% and 24% for predicting no change"}}, "atoms_in_the_cell": {"Ge": 13, "Se": 18, "Te": 69}, "density_g_per_cm3": 5.32, "youngs_modulus_gpa": 19.567, "mean_coordination": 2.34, "mean_bond_length_angstrom": 2.669, "formation_energy_ev_per_atom": 0.027, "bulk_modulus_gpa": 16.057, "shear_modulus_gpa": 7.544, "failures": [], "structure_from_the_learned_potential": {"cubic_cell_side_angstrom": 15.118, "positions_angstrom": {"Ge": [[2.933, 3.412, 0.747], [0.597, 9.868, 3.387], [1.482, 11.546, 10.953], [0.325, 5.879, 1.525], [1.749, 7.098, 3.203], [11.643, 1.133, 13.847], [1.588, 13.095, 2.328], [10.308, 2.145, 2.101], [8.431, 2.256, 5.162], [13.549, 11.664, 1.134], [14.443, 6.287, 13.27], [12.457, 14.732, 8.622], [13.69, 0.27, 1.839]], "Se": [[0.87, 0.27, 2.575], [0.855, 12.01, 4.345], [9.91, 0.685, 0.284], [9.248, 0.646, 3.604], [0.428, 10.937, 8.907], [0.754, 3.54, 1.634], [12.828, 11.345, 14.035], [13.65, 9.559, 2.227], [13.802, 0.396, 14.587], [14.669, 15.112, 7.838], [13.073, 5.964, 1.627], [11.722, 1.239, 10.144], [9.341, 4.42, 4.967], [2.445, 9.104, 2.098], [1.17, 6.8, 14.647], [3.678, 1.238, 1.523], [0.581, 12.205, 0.416], [0.498, 8.107, 4.969]], "Te": [[3.794, 0.738, 8.218], [7.214, 9.006, 10.296], [7.679, 12.247, 11.58], [6.674, 2.901, 8.973], [7.173, 14.57, 10.133], [7.308, 7.806, 1.929], [4.601, 5.306, 1.403], [4.053, 13.207, 5.181], [8.68, 3.61, 10.758], [2.588, 0.443, 5.709], [5.856, 2.145, 4.662], [9.989, 7.627, 2.482], [11.414, 7.681, 5.704], [6.26, 6.533, 11.216], [8.966, 4.418, 2.014], [14.389, 3.691, 12.795], [12.272, 7.103, 14.484], [8.954, 1.125, 7.48], [6.43, 1.414, 13.49], [6.162, 1.384, 1.927], [3.725, 12.051, 13.888], [4.986, 9.106, 14.258], [7.115, 11.142, 0.771], [1.058, 9.666, 12.774], [12.826, 8.794, 7.891], [0.692, 3.305, 5.531], [2.713, 3.306, 13.248], [12.125, 4.96, 5.882], [7.248, 7.199, 14.216], [10.948, 14.539, 11.948], [14.333, 4.443, 9.845], [3.217, 4.577, 10.069], [1.81, 2.237, 9.42], [12.067, 11.389, 7.017], [11.328, 9.106, 12.044], [10.321, 4.285, 8.556], [6.485, 14.256, 6.093], [15.109, 7.607, 11.134], [4.057, 12.676, 1.702], [7.316, 12.095, 7.858], [5.408, 4.038, 13.401], [13.71, 1.476, 5.857], [10.502, 12.47, 14.317], [11.497, 3.742, 13.433], [7.525, 13.403, 14.127], [4.041, 11.917, 10.804], [1.974, 8.916, 8.509], [8.113, 11.457, 3.426], [11.095, 14.673, 6.359], [3.742, 5.731, 7.638], [6.523, 5.225, 7.374], [12.339, 13.349, 2.719], [6.789, 8.142, 5.585], [2.316, 14.584, 13.479], [9.253, 9.922, 13.766], [3.677, 5.57, 4.009], [12.788, 2.526, 2.829], [11.985, 5.972, 9.917], [8.658, 4.37, 14.298], [10.584, 10.416, 2.971], [12.124, 12.368, 9.674], [8.686, 10.113, 6.424], [9.823, 8.661, 9.626], [4.314, 10.297, 8.099], [3.904, 7.886, 11.991], [0.387, 13.831, 11.644], [14.814, 5.441, 7.013], [4.618, 9.757, 5.304], [4.827, 0.068, 11.654]]}}, "structure_relaxed_by_dft": {"cubic_cell_side_angstrom": 15.163, "positions_angstrom": {"Ge": [[3.196, 3.278, 0.694], [0.527, 9.747, 3.447], [1.173, 11.491, 10.623], [0.528, 5.767, 1.347], [1.83, 6.999, 3.093], [11.91, 0.878, 13.939], [1.415, 13.092, 2.818], [10.464, 2.32, 2.053], [8.364, 2.328, 5.103], [13.679, 11.709, 1.196], [14.557, 6.263, 13.196], [12.308, 14.725, 8.73], [13.758, 0.251, 1.999]], "Se": [[0.833, 0.243, 2.892], [0.587, 11.81, 4.65], [10.1, 0.736, 0.317], [9.3, 0.82, 3.514], [0.463, 10.831, 8.462], [0.967, 3.417, 1.518], [12.891, 11.528, 14.158], [13.697, 9.538, 2.15], [14.061, 0.254, 14.791], [14.57, 15.154, 8.144], [13.304, 5.735, 1.389], [11.355, 1.144, 10.191], [9.138, 4.523, 4.848], [2.43, 9.144, 2.144], [1.354, 6.646, 14.472], [3.845, 1.093, 1.476], [0.794, 12.25, 0.721], [0.415, 7.843, 4.839]], "Te": [[3.866, 0.722, 8.364], [7.463, 9.138, 9.974], [7.382, 12.111, 11.947], [6.583, 3.01, 8.825], [7.078, 14.5, 10.524], [7.146, 8.014, 1.897], [4.815, 5.171, 1.508], [4.011, 13.049, 5.6], [8.484, 3.742, 10.74], [2.565, 0.365, 5.899], [5.809, 2.019, 4.727], [9.859, 7.655, 2.316], [11.343, 7.758, 5.296], [6.341, 6.784, 11.184], [8.985, 4.55, 1.843], [14.484, 3.608, 12.786], [12.472, 7.144, 14.496], [8.859, 1.068, 7.435], [7.018, 1.57, 13.808], [6.317, 1.324, 1.928], [3.267, 12.368, 13.38], [4.736, 9.289, 14.237], [7.051, 11.168, 0.868], [0.939, 9.644, 12.51], [13.174, 9.005, 7.109], [0.607, 3.283, 5.659], [3.285, 3.148, 13.259], [11.944, 5.018, 5.888], [7.017, 7.507, 14.219], [10.811, 14.5, 12.071], [14.264, 4.216, 9.814], [3.309, 4.666, 10.196], [1.918, 2.353, 9.496], [12.052, 11.552, 6.934], [11.428, 9.274, 12.218], [10.202, 4.421, 8.569], [6.635, 14.398, 6.33], [15.148, 7.45, 10.952], [4.024, 13.015, 2.847], [7.404, 12.151, 7.969], [6.06, 4.241, 13.692], [13.694, 1.448, 6.073], [10.495, 12.529, 14.578], [11.777, 3.401, 13.308], [7.471, 13.5, 14.415], [3.753, 12.03, 10.657], [2.025, 8.75, 8.366], [8.168, 11.59, 3.468], [11.044, 14.685, 6.372], [3.715, 5.864, 7.745], [6.476, 5.394, 7.358], [12.382, 13.366, 2.775], [7.125, 8.284, 5.574], [1.898, 14.726, 12.758], [9.307, 9.96, 13.979], [3.702, 5.508, 4.042], [12.895, 2.513, 3.017], [12.024, 5.913, 9.983], [8.919, 5.03, 14.193], [10.6, 10.36, 3.061], [11.86, 12.323, 9.68], [8.903, 10.416, 6.393], [10.114, 8.577, 9.796], [4.391, 10.151, 8.137], [3.941, 8.02, 11.869], [14.925, 13.572, 11.395], [14.59, 5.37, 7.074], [4.786, 9.675, 5.377], [5.095, 0.674, 12.011]]}}, "run_times": ["melt and quench on a learned NEP in LAMMPS, and an anneal on PET-MAD-S 1.6, 6 runs (100 atoms): 685 to 1,204 s each on 4 vCPUs (AMD EPYC, Intel Xeon).", "r²SCAN+rVV10 relaxation in VASP, 6 runs (100 atoms): 1,206 to 2,623 s each on 16 vCPUs (AMD EPYC, Intel Xeon).", "r²SCAN response to a field in VASP, with no result, 2 runs: 129 to 11,090 s each on 16 vCPUs (AMD EPYC).", "r²SCAN+rVV10 elastic constants in VASP, 6 runs (100 atoms): 968 to 2,622 s each on 16 vCPUs (AMD EPYC).", "HSE06 levels in VASP, 4 runs (100 atoms): 187 to 294 s each on 16 vCPUs (AMD EPYC).", "r²SCAN optical spectrum in VASP, 4 runs (100 atoms): 517 to 1,164 s each on 16 vCPUs (AMD EPYC, Intel Xeon).", "r²SCAN response to a field in VASP, 2 runs (100 atoms): 2,505 to 5,045 s each on 16 vCPUs (AMD EPYC, Intel Xeon).", "r²SCAN+rVV10 force constants in VASP, 2 runs (100 atoms): 852 to 1,207 s each on 16 vCPUs (AMD EPYC)."]}